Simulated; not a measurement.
{"formula": "TlMnO3", "space_group": "C2/c", "property": "magnetocrystalline anisotropy and orbital moments", "method": {"name": "r²SCAN with spin–orbit coupling, in the projected form, by second variation, without the spins' canting", "program": "dft", "known_error": "Our tests hardly cover such a crystal, and so don't give its error. r²SCAN has no unique form for spins that can tilt. On 60 random magnets with small cells, in the DFT code but with older PAW data and coarser k-meshes, the spin–orbit part in its multicollinear form, which we trust less, differed from the projected form's by a median of 21%, and had the other sign for 6."}, "notes": ["In the calculated order, spins are opposed in all of the Mn–Mn pairs at 3.70 Å and in none at 3.98 Å. The real crystal's pattern can be another.", "With so heavy an element, second variation can be a third off a self-consistent result.", "The remaining notes are on the crystal's structure and ground state.", "Another structure of this formula, one from the Materials Project in space group P6_3cm, lies 18 meV per atom below the crystal.", "In our tests on oxides, the gap in r²SCAN with a U missed measured ones by 0.5 eV on average, and was about as often too wide as too narrow.", "r²SCAN+U can choose the wrong magnetic order, or give one to a crystal that really has none.", "With a U, an order of the d orbitals can distort a crystal far more than it really does."], "caution": "Some of these results are doubtful; see the notes after them.", "values": {"anisotropy_constant_MJ_per_m3": 0.75, "anisotropy_energy_meV_per_magnetic_atom": 0.28, "easy_axis": "b", "hard_axis": "[1 0 −0.09]", "direction_is_clear_of_the_known_error": null, "orbital_moments_μB": {"spins along b": {"Mn": -0.014}, "spins along [0.38 0 1]": {"Mn": -0.011}}}, "structure": {"cell": {"a": 9.124, "b": 5.721, "c": 5.529, "beta": 125.82}, "sites": [["Tl", "4e", 0, 0.2331, 0.25], ["Mn", "4c", 0.25, 0.25, 0], ["O", "4e", 0, 0.8475, 0.25], ["O", "8f", 0.2078, 0.4142, 0.2586]], "relaxed_in": "r²SCAN+U (U = 1.7 eV on Mn)", "starting_structure": "a calculated one from the Open Quantum Materials Database"}, "ground_state": {"method": "r²SCAN+U", "program": "dft", "energy_above_hull_meV_per_atom": 58, "magnetic_order": "antiferromagnetic"}, "notes_on_the_results": {"notes": ["These values may be far off, even in sign, since it is an insulator whose Mn has 4 of one spin's d orbitals, and none of the other's, over 80% full.", "Spin–orbit coupling is added to the collinear state by second variation. In r²SCAN the spin moments within atomic spheres are Mn ±3.26 μB. This calculation leaves out the U, so its moments and gap differ from the ground state's.", "The easiest direction comes out as b. Spins along [0.38 0 1] cost 0.276 meV per magnetic atom more, and along [1 0 −0.09], the hardest, 0.462. The barrier between the first two is K = 0.75 MJ/m³. In our tests on insulators semilocal functionals have missed by as much as this K, so which direction is easiest is in some doubt.", "In meV per magnetic atom, the energy along [0.38 0 1] less that along b is made of +0.239 from spin–orbit coupling in second variation and +0.036 from the dipolar fields between the atoms (without a sample's shape). Half the change in each element's spin–orbit energy is Tl −0.006, Mn +0.250, O −0.003. That splits what two elements cause together equally between them, and would add up to the first part if second order were exact.", "Orbital moments are means over a site's atoms, projected on orthogonalised (Löwdin) atomic orbitals, in second variation, and positive where parallel to the atom's spin.", "The dipolar part is summed over the spin density of the run without spin–orbit coupling. It leaves out each atom's field on itself, taking an atom to be all the points that lie nearest to it. With touching spheres as the atoms, it would be +0.042 meV per magnetic atom, in place of +0.036.", "In its projected form, r²SCAN sees the spin density only along the direction that is being tested, so a tilt of the spins away from that direction has no exchange field. Symmetry lets the spins cant when they lie along some of these directions. The projected form leaves out the energy of that canting, which can exceed the whole anisotropy, and reverse its sign. Second variation in the multicollinear form, which includes canting but can also give an ion a false anisotropy, above all one of spin ½, would make the whole energy along [0.38 0 1] less that along b +0.326 meV per magnetic atom, in place of +0.276.", "The finest k-mesh has 1,536 points, with a smearing of 0.1 eV. The directions are compared by their free energies at that smearing. The PAW data and the cutoff, of 594 eV, are the defaults of the DFT code.", "The anisotropy is for 0 K, and includes the dipolar energy. We haven't tested the orbital moments against measurements. The anisotropy belongs to the distorted crystal, and can be quite different in space group R-3c, with which the relaxation began.", "The remaining notes are on the crystal's structure and ground state.", "The crystal's relaxation began in space group R-3c with 10 atoms in the primitive cell, and didn't keep that symmetry.", "Against the structure on which the magnetic orders were first compared, the lowest one's relaxation strains the crystal by up to 5.2% and shifts atoms by up to 0.20 Å."]}, "run_times": {"this_property": ["r²SCAN single point, 2 runs (20 atoms, spin-polarised): 18 s (64 k-points) and 30 s (192 k-points) on 8 vCPUs (Intel Xeon).", "NumPy and SciPy, dipolar sum over the spin density: 9 s on 8 vCPUs (Intel Xeon).", "r²SCAN single point with force-theorem magnetic anisotropy, continued from the converged state, 2 runs (20 atoms, 192 k-points, 1,536-point k-mesh for the non-self-consistent bands, spin-polarised): 7.9 to 9.1 min each on 8 vCPUs (Intel Xeon).", "Together these used 2.4 vCPU-hours."]}}